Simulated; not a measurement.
{"formula": "Hf3Sb", "space_group": "I-4", "property": "Bader charges", "method": {"name": "r²SCAN, with Bader's analysis of the density", "program": "our DFT code", "known_error": "In our tests on over 100 crystals, our DFT code's and VASP's mean charges of an element differed by 0.01 e in the median, and by about 0.3 e at most, in perchlorates, where our DFT code's match a calculation with all the electrons."}, "notes": ["Sites are numbered by element in the order of the structure's list, and are given only where an element's atoms differ by 0.05 e or more.", "A Bader charge is not an oxidation state: in a salt it's usually smaller, and in an alloy it also counts how the atoms share the space.", "Our own script averages the atoms' charges, and gives any maximum of the density on a bond between two like atoms of a non-metal or metalloid to those atoms.", "Electrons between the atoms, as in an electride, count as an atom's unless the density has a maximum there.", "The values leave out spin–orbit coupling."], "caution": "The crystal's structure or ground state is in some doubt; see the notes after the results.", "structure": {"cell": {"a": 11.203, "c": 5.664}, "sites": [["Hf", "8g", 0.0241, 0.1454, 0.2245], ["Hf", "8g", 0.0821, 0.6059, 0.0459], ["Hf", "8g", 0.1854, 0.7152, 0.4886], ["Sb", "8g", 0.034, 0.2093, 0.7229]], "relaxed_in": "r²SCAN", "starting_structure": "a calculated one from the Materials Project"}, "values": {"mean_charges_e": {"Hf": 0.64, "Sb": -1.91}, "charges_of_unlike_sites_e": {"Hf1": 0.84, "Hf2": 0.49, "Hf3": 0.57}, "mean_basin_volumes_Å3": {"Hf": 19.7, "Sb": 29.7}}, "ground_state": {"method": "r²SCAN", "program": "our DFT code", "energy_above_hull_meV_per_atom": 0, "magnetic_order": "none"}, "notes_on_the_results": {"notes": ["The remaining notes are on the crystal's structure and ground state.", "Learned potentials relaxed some other structures of this formula and put them higher, and DFT didn't calculate them, so one may still be lower."]}, "run_times": {"this_property": ["Our DFT code, r²SCAN single point with Bader charges (16 atoms, 320 k-points): 77 s on 16 vCPUs (AMD EPYC)."]}}